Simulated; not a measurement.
{"fragment": "SiHI3", "formula": "SiHI3", "face": "NiSi(010)", "about": "Part of a network of reactions for the thermal atomic layer deposition of NiSi on itself. The slab was cut from the crystal at rev-vdW-DF2's lattice (a = 5.156, b = 3.364, c = 5.600 Å), and is 6.7 Å thick, with its lowest 40% of atoms held and Ni and Si outermost. In rev-vdW-DF2 its surface energy is 16% above that of the lowest face that was tried, (111), at chemical potentials midway between those of the film's equilibria with its two neighbouring solids. In rev-vdW-DF2's tests of this slab with Cl, CO and an adatom, a finer k-mesh than the energies' moved an energy of adsorption by up to 0.01 eV (0.9%), a wider cell (where the site was the same) by 0.05 eV (3.9%), and more held layers by 0.03 eV (2.3%), where the percentages are of those energies' mean size. Large adsorbates in the wide cell also shift the top atoms sideways, by up to 0.5 Å, which those tests don't cover. ", "method": "Plane-wave PAW DFT. rev-vdW-DF2 made the structures and vibrations, from starts that learned potentials proposed, and r²SCAN+rVV10, optB88-vdW and RPBE are single points on those structures. optB88-vdW is close kin to rev-vdW-DF2, so their agreement shows little, and RPBE has no dispersion, so it binds large fragments too weakly. A star marks what is adsorbed. Each fragment is alone in its cell on a clean face, where a film that grows is crowded and rough. Energies are electronic, with no zero-point energy unless they say so. The slab is Ni40Si40, with its lowest 32 atoms held, in a cell of 1.16 nm² by 25 Å, with a dipole correction. Its k-mesh is 2×2 shifted for structures and 3×3 shifted for energies, which are extrapolated from a Gaussian smearing of 0.2 eV. Each energy had a search for lower electronic states. rev-vdW-DF2's also tested for a magnet, and the other methods have spin only where it found one. Free molecules and solids were relaxed in rev-vdW-DF2 too, in cells and meshes of their own, and each method has one cutoff for them and the slab. Atoms count as bonded within 1.22 times the sum of their covalent radii plus 0.1 Å, and hollows of different stacking aren't told apart. Wavenumbers are with the slab held still, so by the reduced mass the stretch of a bond to one of its atoms is too low, by up to about half where that atom is much the lighter.", "search": "The learned potential PET-MAD relaxed 112 starts, which were made by bringing the free molecule down onto the face, and as that could put its centre on the slab, 48 more that were docked. It then tried 64 changes to the lowest. Another learned potential relaxed 144 more starts. DFT relaxed 3 of the proposed structures.", "known_errors": ["Against 9 binding energies of H, O and small molecules on Ru, Rh and Ir, derived from measurements, the mean absolute error was 0.33 eV (29% of the mean size) in rev-vdW-DF2, 0.49 (43%) in r²SCAN+rVV10, 0.33 (29%) in optB88-vdW and 0.29 (25%) in RPBE. In rev-vdW-DF2, all of them were too strong. RPBE's error is mostly that of NH₃ and two alkanes, which it binds too weakly or not at all. In rev-vdW-DF2, 7 differences between them of over 0.2 eV (0.61 on average) were 25% off, and 100% had the right sign. So rev-vdW-DF2 missed our pass mark (0.2 eV and 25%, with differences under 50% off and 85% right in sign). Trends between faces are barely tested. No measured case had a halogen, a precursor or a large ligand, or was on Mo or a compound.", "A random 75 early fragments were searched again, about three times as hard and from another seed. In rev-vdW-DF2 that found a state over 0.1 eV lower (3% of a mean formation energy) in 6 of them, by at most 0.8 eV. The larger ones among them had had about 50 to 65 starts on PET-MAD, where later ones have 112."], "first_starts_that_became_something_else_on_PET-MAD": {"SiI3* + H*": 5, "SiHI2* + I*": 4}, "outcome": "No minimum was found in which it stays whole. In rev-vdW-DF2 the lowest of its starts relaxed to SiHI2* + I*.", "doubts": ["Some of these results are doubtful; see the notes after them."], "notes_on_the_results": {"doubts": ["It has a pose in rev-vdW-DF2 that counts as broken, though its Si–I distance is only 3.17 Å, so whether it stays whole depends on where a bond is taken to end."]}, "run_times": ["a search for a fragment's poses with the learned potential PET-MAD (85 atoms): 531 s on 16 vCPUs (AMD EPYC).", "relaxations with a learned potential, and not DFT (85 atoms): 12 s on one shared H100.", "rev-vdW-DF2 relaxation of a slab, 4 runs (80 to 85 atoms): 40 to 276 s each on 16 vCPUs (AMD EPYC, Intel Xeon).", "rev-vdW-DF2 single point on a slab, with a search for lower electronic states, 2 runs (80 atoms): 38 to 545 s each on 16 vCPUs (Intel Xeon).", "r²SCAN+rVV10 single point on a slab, with a search for lower electronic states (80 atoms): 477 s on 16 vCPUs (Intel Xeon).", "optB88-vdW single point on a slab, with a search for lower electronic states (80 atoms): 35 s on 16 vCPUs (AMD EPYC).", "RPBE single point on a slab, with a search for lower electronic states (80 atoms): 28 s on 16 vCPUs (AMD EPYC)."]}